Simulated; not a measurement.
{"material": "amorphous Si₆₆La₂₂Al₁₂ oxynitride with 36% N", "family": "silicate, aluminate and oxynitride glasses", "design": {"Al": 12, "Mg": 0, "Sr": 0, "La": 22, "Y": 0, "Sc": 0, "Ta": 0, "Ti": 0, "nitrogen": 36}, "nominal_atomic_percent": {"Si": 25.87, "La": 8.62, "Al": 4.7, "O": 38.91, "N": 21.89}, "method": "A learned potential (a NEP fitted to r²SCAN) cooled 16 melts of about 398 atoms from 3968 K at 7 K/ps in LAMMPS. Anions were kept from pairing in the melts, and any percentage of N in the name is of the anions. The densities and neighbours are the potential's, at 300 K, over the 16 that stayed amorphous. The mean coordination counts the anions around a cation, which lie within 2.4 Å of Al, 3.2 Å of La and 2.1 Å of Si, or 0.1 Å more for nitrogen. The neighbours are counted in the same way. The rest are means over small cells, which the potential quenched faster. r²SCAN in the DFT code relaxed the atoms without spin, in a cell whose volume the potential had set, and HSE06 was run on the result. A gap lies between a cell's highest filled and lowest empty levels at Γ, so tail and defect states count. The formation energy is from the elements' crystals and O₂ and N₂ molecules, with no correction. The quench is many orders of magnitude faster than any real melt's, and the glass has no hydrogen or pores, so a deposited film may be denser or lighter. This composition may crystallise, unmix or lose nitrogen when it is really melted.", "check_against_measurements": {"summary": "This method's density was compared with 56 measurements on bulk silicate, aluminate and oxynitride glasses, of which 23 were new after the potential's last refit. It was 4% low on average and 11% low at worst, in the only glass with Ta, and a change between two glasses was off by 3.7% (root mean square). Only one glass had Ti, and every one with nitrogen also had Mg, Sr, Sc, Y or La. The number density is the same quantity over the known mean mass, so it has the same errors. No deposited film was compared, and nor was any gap, formation energy or coordination number.", "properties": {"density": {"bar": "met", "least_change_taken_as_resolved": "8%"}, "number density": {"bar": "met", "least_change_taken_as_resolved": "8%"}}}, "density_g_per_cm3": {"mean": 3.716, "standard_error": 0.013}, "atoms_per_nm3": {"mean": 75.063, "standard_error": 0.27}, "mean_coordination": {"mean": 4.729, "standard_error": 0.012}, "formation_energy_ev_per_atom": {"mean": -2.401, "standard_error": 0.011}, "r2scan_gap_ev": {"mean": 3.297, "standard_error": 0.125}, "hse06_gap_ev": {"mean": 4.497, "standard_error": 0.103}, "each_glass_density_g_per_cm3": [3.649, 3.754, 3.773, 3.758, 3.651, 3.726, 3.671, 3.752, 3.764, 3.767, 3.652, 3.716, 3.623, 3.672, 3.753, 3.778], "neighbours": {"Al": {"O": {"number": 2.763, "distance_angstrom": 1.802}, "N": {"number": 1.417, "distance_angstrom": 1.902}}, "La": {"O": {"number": 5.098, "distance_angstrom": 2.604}, "N": {"number": 2.107, "distance_angstrom": 2.719}}, "Si": {"O": {"number": 2.066, "distance_angstrom": 1.652}, "N": {"number": 1.936, "distance_angstrom": 1.727}}}, "small_cells": {"asked": 6, "relaxed": 6, "with_hse06": 6, "whose_relaxation_ended_early": 0, "with_crystalline_order": 0}, "run_times": ["a learned potential's quench at 7 K/ps in LAMMPS, 4 melts to a run, 4 runs (398 atoms): 3,497 to 3,609 s each on 4 vCPUs (Intel Xeon).", "a learned potential's quench of 6 small cells in LAMMPS (79 atoms): 204 s on 4 vCPUs (AMD EPYC).", "r²SCAN relaxation, 6 runs (79 to 82 atoms): 32 to 79 s each on 16 vCPUs (AMD EPYC, Intel Xeon).", "r²SCAN single point, 6 runs (79 to 82 atoms): 5 to 22 s each on 16 vCPUs (AMD EPYC, Intel Xeon).", "HSE06 single point, 6 runs (79 to 82 atoms): 11 to 44 s each on 16 vCPUs (AMD EPYC, Intel Xeon)."]}